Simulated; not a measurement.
{"formula": "Ta2PdS6", "space_group": "C2/m", "property": "Seebeck coefficient against doping and temperature", "of": {"carriers": "holes"}, "method": {"name": "Boltzmann equation at a constant relaxation time, on HSE06's bands with spin–orbit coupling, as our own script fitted them to its levels and r²SCAN's", "program": "The DFT code and BoltzTraP2 26.3.1", "known_error": "In our tests on five undoped semimetals at 300 K, it had the wrong sign in two, and missed the measured coefficients by 8 to 79 μV/K, while it gave another, Fe₂VAl, a false gap of about 1 eV. In later tests with the DFT code on ScAs and WSi₂, whose bands overlap by over 1 eV, it had the right signs, and missed their small coefficients by up to 7 μV/K. In our tests on 16 doped crystals with gaps under 1 eV in r²SCAN, it missed 66 measured coefficients by 20 μV/K in the median, and nine in ten by under 70."}, "notes": ["BoltzTraP2 interpolated the bands from 574 k-points that symmetry leaves distinct, and misses further points near the edges by about 1 meV.", "The undoped values hang on the gap, and the coefficient above all on the assumption that electrons and holes have the same relaxation time. At 300 K they hold only for a perfect crystal, since a real one's defects can outnumber so few carriers.", "Each mass is that of one parabolic band with as many holes and the same conductivity or Seebeck coefficient. Those are of the holes alone, and count the undoped crystal's own among them.", "While one sign of carrier conducts, the coefficient depends on how the relaxation time changes with energy, and not on its length. The second set of values has scattering in proportion to the density of states, which in doped crystals missed measurements by more, nearly always falling short, and sometimes had the wrong sign.", "The highest power factor is sought among the dopings of 10¹⁷ to 10²¹ per cm³ that give the coefficient the carriers' own sign, and leave the Fermi level within 0.5 eV of the gap.", "Doping only moves the Fermi level in the static crystal's bands, which is crude at 10²¹ per cm³. Phonon drag and polarons are left out, and whether the crystal can be so doped or so heated isn't calculated."], "caution": "Some of these results are doubtful; see the notes after them.", "structure": {"cell": {"a": 11.893, "b": 3.278, "c": 9.992, "beta": 115.71}, "sites": [["Pd", "2a", 0, 0, 0], ["Ta", "4i", 0.3151, 0, 0.7059], ["S", "4i", 0.0128, 0, 0.241], ["S", "4i", 0.2172, 0, 0.1277], ["S", "4i", 0.3397, 0, 0.4592]], "relaxed_in": "r²SCAN+rVV10", "starting_structure": "a measured one from the Crystallography Open Database"}, "values": {"net_doping_per_cm3": [1e+18, 1e+19, 1e+20, 1e+21], "seebeck_coefficient_microvolt_per_K": {"300 K": [443, 260, 104, 12], "600 K": [80, 236, 166, 23], "900 K": [38, 81, 180, 36]}, "seebeck_coefficient_with_scattering_by_density_of_states_microvolt_per_K": {"300 K": [385, 200, 63, 19], "600 K": [246, 255, 126, 22], "900 K": [164, 177, 158, 22]}, "seebeck_coefficient_by_axis_microvolt_per_K": {"best conducting": {"300 K": [443, 261, 104, 14], "600 K": [73, 233, 167, 26], "900 K": [35, 78, 181, 37]}, "second": {"300 K": [448, 264, 106, -15], "600 K": [144, 261, 164, -11], "900 K": [79, 116, 175, 10]}, "third": {"300 K": [416, 228, 57, 2], "600 K": [64, 194, 104, 105], "900 K": [-73, -28, 115, 229]}}, "conductivity_over_relaxation_time_1e18_per_ohm_m_s": {"300 K": [0.1, 0.97, 9.1, 62], "600 K": [0.82, 1.2, 8.7, 60], "900 K": [3.5, 3.7, 8.7, 57]}, "conductivity_over_relaxation_time_by_axis_1e18_per_ohm_m_s": {"best conducting": {"300 K": [0.26, 2.5, 24, 170], "600 K": [2.2, 3.2, 23, 160], "900 K": [9.2, 9.7, 23, 160]}, "second": {"300 K": [0.035, 0.34, 3.3, 14], "600 K": [0.27, 0.43, 3.1, 14], "900 K": [1.1, 1.2, 3.0, 14]}, "third": {"300 K": [0.0061, 0.057, 0.38, 0.59], "600 K": [0.033, 0.051, 0.28, 0.72], "900 K": [0.13, 0.13, 0.24, 1.3]}}, "undoped_seebeck_coefficient_microvolt_per_K": {"300 K": 90, "600 K": 50, "900 K": 33}, "undoped_seebeck_coefficient_with_scattering_by_density_of_states_microvolt_per_K": {"300 K": 480, "600 K": 238, "900 K": 161}, "undoped_seebeck_coefficient_by_axis_microvolt_per_K": {"best conducting": {"300 K": 76, "600 K": 42, "900 K": 29}, "second": {"300 K": 171, "600 K": 117, "900 K": 74}, "third": {"300 K": 297, "600 K": 37, "900 K": -79}}, "undoped_conductivity_over_relaxation_time_1e18_per_ohm_m_s": {"300 K": 0.016, "600 K": 0.8, "900 K": 3.5}, "undoped_conductivity_over_relaxation_time_by_axis_1e18_per_ohm_m_s": {"best conducting": {"300 K": 0.041, "600 K": 2.1, "900 K": 9.2}, "second": {"300 K": 0.0051, "600 K": 0.26, "900 K": 1.1}, "third": {"300 K": 0.00077, "600 K": 0.032, "900 K": 0.13}}, "undoped_carriers_of_each_sign_per_cm3": {"300 K": 9.8e+16, "600 K": 5.5e+18, "900 K": 2.5e+19}, "fermi_level_below_the_valence_band_top_eV": {"300 K": [-0.07, 0.0, 0.1, 0.44], "600 K": [-0.1, -0.06, 0.07, 0.44], "900 K": [-0.09, -0.08, 0.04, 0.43]}, "conductivity_mass_in_electron_masses": {"300 K": [0.29, 0.29, 0.31, 0.45], "600 K": [0.31, 0.31, 0.33, 0.47], "900 K": [0.34, 0.34, 0.35, 0.5]}, "seebeck_mass_in_electron_masses": {"300 K": [0.73, 0.74, 0.81, 0.4], "600 K": [0.77, 0.77, 0.77, 0.39], "900 K": [0.74, 0.74, 0.72, 0.4]}, "highest_power_factor_over_relaxation_time_1e10_W_per_m_K2_s": {"300 K": 9.9, "600 K": 24, "900 K": 34}, "doping_at_that_power_factor_per_cm3": {"300 K": 8e+19, "600 K": 1e+20, "900 K": 2e+20}, "seebeck_coefficient_at_that_power_factor_microvolt_per_K": {"300 K": 116, "600 K": 150, "900 K": 143}, "gap_of_these_bands_eV": 0.32}, "ground_state": {"method": "r²SCAN+rVV10", "program": "dft", "energy_above_hull_meV_per_atom": 0, "magnetic_order": "none"}, "notes_on_the_results": {"notes": ["The bands are r²SCAN's, corrected by a fit to HSE06's own levels at 45 k-points. Near the edges the fit misses a point that is left out of it by about 4 meV, on average.", "The bands have a gap of 0.32 eV, against an overlap of 0.05 eV in r²SCAN with spin–orbit coupling.", "Within 0.3 eV of their top, the valence bands have maxima at the zone-boundary point k = (0, 0, 0.5) (one valley). Here k is in the reciprocal axes of the conventional cell. Valleys with a barrier of under 15 meV between them count as one.", "If the real crystal has a gap, even HSE06 may leave it too narrow or closed, since the structure was relaxed without one, which can move the bonds that set it.", "The undoped crystal's own electrons and holes change the coefficient by 10 μV/K or more up to 10¹⁹ per cm³ at 600 K and up to 10²⁰ at 900 K, and the second set's often at heavier doping and lower temperature too. Those values hang on the gap, and on giving electrons and holes the same relaxation time.", "The values without an axis are for grains of all orientations side by side. In so low a symmetry the axes are the conductivity's principal ones, which are found anew at each doping and temperature. It can conduct under 5% as well along the third as it does at best, so the coefficient there is of little use, and a few carriers of the other sign can set it.", "The remaining notes are on the crystal's structure and ground state.", "The ground state's bands, in r²SCAN+rVV10, touch or overlap only slightly, and that functional can close a real gap."]}, "run_times": {"this_property": ["r²SCAN single point (9 atoms, 54 k-points): 6 s on 4 vCPUs (AMD EPYC).", "r²SCAN single point (9 atoms, 525 k-points): 9 s on 16 vCPUs (AMD EPYC).", "r²SCAN single point with band energies, 3 runs (9 atoms, 288 k-points): from 7 s (bands at 63 k-points) to 29 s (bands at 1,215 k-points) on 16 vCPUs, summing to 50 s.", "r²SCAN single point with band energies (9 atoms, 288 k-points, bands at 25 k-points): 15 s on 4 vCPUs (AMD EPYC).", "r²SCAN+SOC single point with band energies, 9 runs (9 atoms, 400 k-points): from 19 s (bands at 13 k-points) to 45 s (bands at 20 k-points) on 16 vCPUs, summing to 5.0 min.", "Gaussian-process model of a hybrid's correction to the bands, 3 runs: 1 to 2 s each on 4 vCPUs, summing to 4 s.", "HSE06+SOC single point with band energies, 2 runs (9 atoms, 36 k-points, light settings): 99 s (bands at 18 k-points) and 1.7 min (bands at 14 k-points) on 16 vCPUs (AMD EPYC).", "BoltzTraP2, band interpolation and Boltzmann transport (9 atoms, 6 bands, 574 irreducible k-points): 29 s on 4 vCPUs (AMD EPYC).", "BoltzTraP2, band interpolation and search for valleys (9 atoms, 6 bands, 574 irreducible k-points): 20 s on 4 vCPUs (AMD EPYC).", "Together these used 2.6 vCPU-hours."]}}